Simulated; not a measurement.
{"formula": "W2NCl9", "space_group": "P2_1/c", "property": "Bader charges", "method": {"name": "r²SCAN+rVV10, with Bader's analysis of the density", "program": "our DFT code", "known_error": "In our tests on over 100 crystals, our DFT code's and VASP's mean charges of an element differed by 0.01 e in the median, and by about 0.3 e at most, in perchlorates, where our DFT code's match a calculation with all the electrons."}, "notes": ["Sites are numbered by element in the order of the structure's list, and are given only where an element's atoms differ by 0.05 e or more.", "A Bader charge is not an oxidation state: in a salt it's usually smaller, and in an alloy it also counts how the atoms share the space.", "Our own script averages the atoms' charges, and gives any maximum of the density on a bond between two like atoms of a non-metal or metalloid to those atoms.", "The values leave out spin–orbit coupling."], "caution": "The crystal's structure or ground state is in some doubt; see the notes after the results.", "values": {"mean_charges_e": {"W": 2.52, "N": -1.05, "Cl": -0.44}, "charges_of_unlike_sites_e": {"W1": 2.47, "W2": 2.56, "Cl1": -0.45, "Cl2": -0.41, "Cl3": -0.42, "Cl4": -0.55, "Cl5": -0.44, "Cl6": -0.45, "Cl7": -0.42, "Cl8": -0.41, "Cl9": -0.44}, "mean_basin_volumes_Å3": {"W": 10.9, "N": 14.3, "Cl": 28.8}}, "structure": {"cell": {"a": 8.426, "b": 16.747, "c": 11.853, "beta": 134.98}, "sites": [["W", "4e", 0.1962, 0.0914, 0.1497], ["W", "4e", 0.1921, 0.188, 0.6507], ["N", "4e", 0.1916, 0.1947, 0.1466], ["Cl", "4e", -0.0062, 0.5734, 0.2795], ["Cl", "4e", -0.0008, 0.6964, 0.7783], ["Cl", "4e", 0.1421, 0.6902, 0.1129], ["Cl", "4e", 0.1592, 0.5752, 0.6221], ["Cl", "4e", 0.202, 0.0518, 0.6651], ["Cl", "4e", 0.3594, 0.0737, 0.0584], ["Cl", "4e", 0.3787, 0.1899, 0.5754], ["Cl", "4e", 0.4734, 0.6988, 0.5872], ["Cl", "4e", 0.4705, 0.5695, 0.095]], "relaxed_in": "r²SCAN+rVV10", "starting_structure": "a calculated one from the Materials Project"}, "ground_state": {"method": "r²SCAN+rVV10", "program": "our DFT code", "energy_above_hull_meV_per_atom": 1, "magnetic_order": "none"}, "notes_on_the_results": {"notes": ["The remaining notes are on the crystal's structure and ground state.", "In our tests on crystals of molecules, so narrow a gap in r²SCAN+rVV10 was typically 25 to 40% narrower than HSE06's."]}, "run_times": {"this_property": ["Our DFT code, r²SCAN+rVV10 single point with Bader charges (48 atoms, 48 k-points): 1.8 min on 16 vCPUs (Intel Xeon)."]}}